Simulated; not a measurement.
{"formula": "RbGdMgTe3", "space_group": "Cmcm", "property": "band gap", "method": {"name": "HSE06, without phonons or spin–orbit coupling, but for the values that name the coupling", "program": "dft", "known_error": "In our tests on 150 semiconductors to which it gave 1 to 4 eV, HSE06 missed the measured gap by 0.3 eV on average, and was up to about 1 eV too narrow in ionic ones."}, "notes": ["Whether the gap is direct is judged in the zone of the magnetic cell, which is twice as large as the crystal's primitive cell and folds its bands.", "That is with the moments along c, and is only an estimate, since a magnet's band edges may be other states in the two methods.", "The remaining notes are on the crystal's structure and ground state.", "r²SCAN+rVV10 can choose the wrong magnetic order, or give one to a crystal that really has none."], "caution": "The crystal's structure or ground state is in some doubt; see the notes after the results.", "values": {"band_gap_eV": 2.37, "gap_type": "indirect", "least_direct_gap_eV": 2.47, "band_gap_with_spin_orbit_eV": 2.03}, "structure": {"cell": {"a": 4.521, "b": 15.958, "c": 11.864}, "sites": [["Rb", "4c", 0, 0.2528, 0.25], ["Gd", "4a", 0, 0, 0], ["Mg", "4c", 0, 0.5374, 0.25], ["Te", "4c", 0, 0.9329, 0.25], ["Te", "8f", 0, 0.3706, 0.5542]], "relaxed_in": "r²SCAN+rVV10", "starting_structure": "a calculated one, made by putting other elements into a structure from the Materials Project or the Crystallography Open Database and relaxing it with the learned potential PET-OMat"}, "ground_state": {"method": "r²SCAN+rVV10", "program": "dft", "energy_above_hull_meV_per_atom": 9, "band_gap_eV": 1.97, "band_gap_with_spin_orbit_eV": 1.62, "magnetic_order": "antiferromagnetic"}, "notes_on_the_results": {"notes": ["The gap with spin–orbit coupling is HSE06's, less the 0.34 eV that the coupling takes from the gap in r²SCAN+rVV10 on this structure.", "The remaining notes are on the crystal's structure and ground state.", "The ground state's band edges weren't searched for again with spin–orbit coupling, so its gap with that may be too wide."]}, "run_times": {"this_property": ["HSE06 single point with band energies (24 atoms, 8 k-points, bands at 5 k-points, spin-polarised): 62 s on 32 vCPUs (AMD EPYC).", "PBEsol+U single point (24 atoms, 4 k-points, spin-polarised): 28 s on 4 vCPUs (Intel Xeon).", "HSE06 single point (24 atoms, 8 k-points, spin-polarised): 42 s on 32 vCPUs (Intel Xeon).", "Together these used 57 vCPU-minutes."]}}